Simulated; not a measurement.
{"step": "CoCp(CO)2* → CoCp(CO)* + CO*", "abbreviations": {"Cp": "cyclopentadienyl, C5H5"}, "face": "CoSi₂(110)", "about": "Part of a network of reactions for the thermal atomic layer deposition of CoSi2 on itself. The slab was cut from the crystal at rev-vdW-DF2's lattice (a = 5.349 Å), and is 7.6 Å thick, with its lowest 60% of atoms held and Co and Si outermost. In rev-vdW-DF2 its surface energy is 16% above that of the lowest face that was tried, (111), at chemical potentials midway between those of the film's equilibria with its two neighbouring solids. In rev-vdW-DF2's tests of this slab with Cl, CO and an adatom, a finer k-mesh than the energies' moved an energy of adsorption by up to 0.03 eV (1.8%), a wider cell (where the site was the same) by 0.02 eV (1.3%), and more held layers by 0.03 eV (1.8%), where the percentages are of those energies' mean size.", "method": "Plane-wave PAW DFT in our DFT code. rev-vdW-DF2 made the structures and vibrations, from starts that learned potentials proposed, and r²SCAN+rVV10, optB88-vdW and RPBE are single points on those structures. optB88-vdW is close kin to rev-vdW-DF2, so their agreement shows little, and RPBE has no dispersion, so it binds large fragments too weakly. A star marks what is adsorbed. Each fragment is alone in its cell on a clean face, where a film that grows is crowded and rough. Energies are electronic, with no zero-point energy unless they say so. The slab is Co40Si80, with its lowest 72 atoms held, in a cell of 1.62 nm² by 25 Å, with a dipole correction. Its k-mesh is 2×2 shifted for structures and 2×2 shifted for energies, which are extrapolated from a Gaussian smearing of 0.2 eV. Each energy had a search for lower electronic states. rev-vdW-DF2's also tested for a magnet, and the other methods have spin only where it found one. Wavenumbers are with the slab held still, so by the reduced mass the stretch of a bond to one of its atoms is too low, by up to about half where that atom is much the lighter. Reactants and products are each at their lowest found, and apart, from runs that aren't among those timed here. For a metal complex that any cycle doses, a whole silane, H2, O2, O3 and N2O, that is only among the forms in which it lands from the gas. Free molecules and solids were relaxed in rev-vdW-DF2 too, in cells and meshes of their own, and each method has one cutoff for them and the slab. Atoms count as bonded within 1.22 times the sum of their covalent radii plus 0.1 Å, and hollows of different stacking aren't told apart.", "search": "The learned potential PET-MAD began 18 scans and 40 guesses with the bonds half made, and refined the lowest, which it also tried at 24 other places. Another learned potential climbed from 32 copies of the lowest tops. DFT tried 4 of the lowest paths, and a lower one may exist. Moves between sites and conformers are taken to be faster than the step. One calculator jumped between all these structures, which is the likely cause of any warning on its trajectory's energy.", "known_errors": ["Against 15 barriers of small molecules on Ru, Rh, Ir and NiAl, derived from measurements (three are those of functionals that match molecular beams, one of them RPBE), the mean absolute error was 0.41 eV (46% of the mean size) in rev-vdW-DF2, 0.50 (55%) in r²SCAN+rVV10, 0.35 (39%) in optB88-vdW and 0.16 (18%) in RPBE. On average rev-vdW-DF2 put the 7 from the gas 0.56 eV (77%) too low, the 5 splittings on the surface 0.29 eV (31%) too low and the 3 recombinations 0.28 eV (22%) too high. In rev-vdW-DF2, 29 differences between them of over 0.2 eV (0.87 on average) were 58% off, and 86% had the right sign. So rev-vdW-DF2 missed our pass mark (0.2 eV and 25%, with differences under 50% off and 85% right in sign). RPBE met it. Trends between faces are barely tested. No measured case had a halogen, a precursor or a large ligand, or was on Mo or a silicide.", "In all 26 whole reactions that were checked against tabulated enthalpies (of metal halides, carbonyls and RuO₄), all four methods put the way from the gaseous precursor to the film too far uphill, by a mean 1.6 to 1.9 eV a molecule (47% to 57% of the mean size). Their spread doesn't show this error, and how it's shared among the steps is unknown.", "A random 162 steps were searched again on PET-MAD alone, about three times as hard and from another seed. In rev-vdW-DF2 its top was over 0.1 eV lower (about 14% of a typical barrier) in 24, and that much higher in 11. Only 10 of the lower ones were converged saddles that lead to the products, and those were at most 0.5 eV lower.", "As a test of the program alone, VASP made r²SCAN+rVV10 single points on the same structures for 1099 steps of smaller fragments without spin. Its barriers differed from our DFT code's by a mean 0.004 eV (0.6% of their mean size), and by at most 0.03."], "outcome": "The top is a saddle that was converged on DFT's forces, with a negative curvature along its mode. DFT relaxations from its two sides gave the structures before and after it. Those could stop at 0.05 eV/Å, so either may be a shelf and no true minimum.", "top_above_the_reactants_eV": {"rev-vdW-DF2": 0.38, "r²SCAN+rVV10": 0.5, "optB88-vdW": 0.33, "RPBE": 0.45, "range": "0.17 eV, 41% of their mean size (0.17 eV without RPBE)"}, "top_above_the_free_molecule_eV": {"rev-vdW-DF2": -1.43, "r²SCAN+rVV10": -1.6, "optB88-vdW": -1.49, "RPBE": 0.17, "range": "1.77 eV, 151% of their mean size (0.17 eV without RPBE)", "signs": "differ, but only by RPBE's"}, "reaction_energy_eV": {"rev-vdW-DF2": -1.24, "r²SCAN+rVV10": -1.34, "optB88-vdW": -1.21, "RPBE": -1.46, "range": "0.25 eV, 19% of their mean size (0.13 eV without RPBE)", "signs": "agree"}, "rates": {"about": "By transition-state theory, at kT/h over the highest in free energy of the top and the two sides, with no tunnelling, diffusion or count of equivalent paths. Where two fragments meet, a constant is per site, and is to be multiplied by both coverages. The adsorbate's atoms vibrate harmonically on a rigid slab, with imaginary modes and those under 50 cm⁻¹ raised to that, which understates the entropy of what is loosely bound.", "°C": [200, 300, 400], "forward": {"rev-vdW-DF2_zero_point_change_to_the_top_eV": -0.02, "rev-vdW-DF2_prefactor_over_the_top_at_300_°C_per_s": "8.3e+12", "log10_rate_constant_per_s": {"rev-vdW-DF2": [9.1, 9.8, 10.3], "r²SCAN+rVV10": [7.8, 8.7, 9.4], "optB88-vdW": [9.6, 10.2, 10.6], "RPBE": [8.3, 9.2, 9.7], "range": [1.8, 1.5, 1.2], "range_without_RPBE": [1.8, 1.5, 1.2]}}, "backward": {"rev-vdW-DF2_zero_point_change_to_the_top_eV": -0.06, "rev-vdW-DF2_prefactor_over_the_top_at_300_°C_per_s": "2.9e+12", "log10_rate_constant_per_s": {"rev-vdW-DF2": [-4.2, -1.2, 0.8], "r²SCAN+rVV10": [-6.6, -3.2, -0.9], "optB88-vdW": [-3.3, -0.5, 1.5], "RPBE": [-7.3, -3.8, -1.4], "range": [4.0, 3.3, 2.9], "range_without_RPBE": [3.3, 2.7, 2.4]}}, "from_the_gas": {"about": "Of an ideal gas that is trapped at every collision, and then either leaves or takes this step, on 15 sites a nm².", "collisions_per_site_and_s_at_10_Pa": [6000.0, 5500.0, 5000.0], "log10_chance_per_collision": {"rev-vdW-DF2": [0.0, 0.0, 0.0], "r²SCAN+rVV10": [0.0, 0.0, 0.0], "optB88-vdW": [0.0, 0.0, 0.0], "RPBE": [-7.2, -6.8, -6.5], "range": [7.2, 6.8, 6.5], "range_without_RPBE": [0.0, 0.0, 0.0]}}}, "in_rev-vdW-DF2": {"apart": {"CoCp(CO)2*": "Co to 2 Co and 2 Si; C to 1 Si; C to 1 Co", "CoCp(CO)*": "Co to 2 Co and 2 Si; C to 1 Co", "CO*": "C to 1 Co"}, "along_the_path": {"before": {"eV_against_the_top_on_the_structures_mesh": -0.03, "parting_Co1–C14_Å": 1.95, "bonded": "Co to 1 Co and 1 Si; C to 1 Si; C to 1 Co"}, "top": {"eV_against_the_top_on_the_structures_mesh": 0.0, "parting_Co1–C14_Å": 2.19, "bonded": "Co to 1 Co and 2 Si; C to 1 Si; C to 1 Co"}, "after": {"eV_against_the_top_on_the_structures_mesh": -0.38, "parting_Co1–C14_Å": 3.46, "bonded": "Co to 2 Si; C to 1 Si; C to 1 Co"}}, "at_the_top": {"bonds_to_the_slab_Å": {"Co1–Si(s)": [2.23, 2.67], "Co1–Co(s)": [2.6], "C10–Si(s)": [1.98], "C14–Co(s)": [1.82]}, "own_bonds_Å": {"C2–C4": 1.37, "Co1–C6": 2.25, "C4–C6": 1.45, "Co1–C8": 2.21, "C6–C8": 1.4, "C2–C10": 1.49, "C8–C10": 1.5, "Co1–C12": 1.73, "C12–O13": 1.16, "Co1–C14": 2.19, "C14–O15": 1.17}, "bader_charge_e": -0.89, "bader_charges_e": {"Co1": 0.25, "C2": -0.09, "C4": -0.02, "C6": -0.09, "C8": -0.12, "C10": -0.55, "C12": 0.87, "O13": -1.12, "C14": 0.78, "O15": -1.1}, "work_function_eV": {"clean": 5.1, "with_it": 4.9}, "d_band_centre_of_the_bonded_atoms_when_clean_eV": -1.16, "largest_move_of_a_slab_atom_Å": 0.19, "wavenumbers_cm-1": "128i 58 66 77 83 96 128 134 164 197 206 258 273 286 394 409 437 452 543 547 612 746 760 782 805 867 898 918 958 974 1029 1061 1085 1172 1255 1352 1377 1488 1862 1961 2884 3105 3110 3121 3129", "structure_Å": "Co1 0.00 0.00 1.55; C2 1.69 3.04 2.34; H3 2.43 3.79 2.08; C4 1.89 1.94 3.14; H5 2.85 1.62 3.56; C6 0.64 1.24 3.32; H7 0.48 0.49 4.09; C8 -0.36 1.91 2.60; H9 -1.43 1.85 2.81; C10 0.26 3.12 1.96; H11 -0.23 4.04 2.34; C12 -1.06 -1.01 2.47; O13 -1.69 -1.70 3.15; C14 1.97 -0.85 1.97; O15 2.28 -1.23 3.03; Co(s) 2.13 -0.59 0.18; Si(s) -2.17 0.17 0.01; Si(s) -0.03 -1.50 -0.10; Si(s) -0.12 3.33 0.03"}}, "notes": ["Whatever has over nine atoms other than H is in a wider cell than the rest. Each energy is taken against its own cell's clean slab."], "doubts": ["Some of these results are doubtful; see the notes after them."], "notes_on_the_results": {"doubts": ["On PET-MAD the molecule broke as it landed in 24 of 112 tries, so it probably also has a faster way to split than this one."]}, "run_times": ["a search for a fragment's poses with the learned potential PET-MAD (135 atoms): 2,858 s on 16 vCPUs (AMD EPYC).", "a search for a step's saddles with the learned potential PET-MAD (135 atoms): 4,654 s on 16 vCPUs (Intel Xeon).", "rev-vdW-DF2 search for a saddle and its ends in our DFT code, with the learned potential PET-MAD choosing the steps, 2 runs (135 atoms): 1,569 to 9,224 s each on 16 vCPUs (Intel Xeon).", "rev-vdW-DF2 relaxation of a slab in our DFT code (120 atoms): 55 s on 16 vCPUs (AMD EPYC).", "rev-vdW-DF2 single point on a slab in our DFT code, with a search for lower electronic states, 3 runs (120 to 135 atoms): 35 to 497 s each on 16 vCPUs (AMD EPYC, Intel Xeon).", "r²SCAN+rVV10 single point on a slab in our DFT code, with a search for lower electronic states, 2 runs (120 to 135 atoms): 339 to 360 s each on 16 vCPUs (Intel Xeon).", "optB88-vdW single point on a slab in our DFT code, with a search for lower electronic states, 2 runs (120 to 135 atoms): 44 to 121 s each on 16 vCPUs (AMD EPYC, Intel Xeon).", "RPBE single point on a slab in our DFT code, with a search for lower electronic states, 2 runs (120 to 135 atoms): 30 to 92 s each on 16 vCPUs (AMD EPYC, Intel Xeon).", "searches for saddles and their ends with a learned potential, and not DFT (135 atoms): 43 s on one shared H100.", "rev-vdW-DF2 force constants of an adsorbate by finite differences in our DFT code, 3 runs (135 atoms): 749 to 3,459 s each on 16 vCPUs (AMD EPYC, Intel Xeon)."]}